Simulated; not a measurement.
{"material": "amorphous Co₇₄B₁₉P₇", "nominal_atomic_percent": {"B": 19.0, "Co": 74.0, "P": 7.0}, "how_its_cells_were_made": "The learned potential PET-OMat-S 1.0 cooled 4 melts of about 100 atoms (starting temperature 2400 to 2500 K) at 67 to 69 K/ps, with its pressure corrected to DFT's, to 45% of their starting temperature, and then to 300 K in a few ps. VASP, in r²SCAN at one k-point, with collinear spin from a ferromagnetic start, then relaxed each glass's atoms and volume at 0 K. So fast a quench leaves more disorder than a real glass has, and the composition may really crystallise or unmix.", "cell": "Number 1 of 4. One cell's values scatter about the glass's.", "atoms_in_the_cell": {"B": 19, "Co": 74, "P": 7}, "structure": {"method": "A learned potential's quench, relaxed in r²SCAN by VASP.", "cubic_cell_side_angstrom": 9.932, "positions_angstrom": {"B": [[8.33, 9.92, 5.69], [5.92, 7.47, 6.63], [1.9, 4.22, 1.29], [9.61, 1.38, 5.88], [0.19, 5.18, 3.82], [2.01, 9.86, 1.2], [8.16, 6.13, 1.57], [0.78, 5.46, 7.3], [2.75, 2.82, 4.17], [3.28, 7.25, 9.2], [6.61, 9.18, 0.12], [4.29, 9.38, 5.81], [7.74, 2.95, 4.06], [2.45, 7.54, 3.29], [8.93, 9.27, 2.58], [7.5, 2.79, 7.57], [2.67, 3.69, 9.75], [3.25, 2.31, 7.08], [0.99, 6.85, 4.32]], "Co": [[8.14, 4.87, 3.49], [3.6, 9.36, 9.49], [4.09, 4.08, 8.26], [4.02, 6.62, 2.63], [9.46, 3.38, 4.95], [9.66, 8.49, 4.97], [4.68, 0.46, 7.58], [1.67, 5.85, 2.54], [2.78, 5.85, 7.52], [1.54, 2.26, 5.73], [7.11, 6.58, 4.93], [8.89, 4.84, 9.33], [7.24, 4.39, 1.09], [9.87, 9.58, 7.32], [6.41, 6.2, 2.55], [3.37, 5.54, 0.47], [4.32, 1.93, 2.89], [5.05, 5.6, 6.36], [2.56, 2.13, 1.3], [3.46, 1.91, 9.0], [8.94, 4.34, 7.12], [3.57, 3.85, 5.76], [5.01, 7.67, 4.86], [5.97, 8.59, 8.31], [5.03, 9.91, 3.98], [2.73, 8.79, 4.83], [9.66, 6.94, 0.46], [7.94, 0.52, 1.07], [8.64, 2.73, 2.21], [6.48, 4.24, 8.56], [6.98, 1.24, 3.3], [5.01, 6.38, 8.53], [1.4, 4.77, 5.47], [9.3, 0.9, 3.92], [0.55, 3.03, 0.06], [5.81, 1.26, 9.42], [1.5, 8.13, 8.7], [2.15, 1.01, 3.43], [1.26, 5.49, 9.42], [6.92, 4.19, 5.6], [7.56, 8.16, 1.6], [9.72, 4.79, 1.64], [5.51, 2.54, 7.01], [7.49, 8.85, 4.04], [5.01, 7.71, 0.66], [8.32, 8.66, 9.12], [2.43, 0.15, 7.17], [3.76, 1.39, 5.37], [1.69, 3.6, 7.78], [3.47, 9.17, 2.34], [0.12, 9.1, 0.78], [3.05, 6.35, 4.97], [7.23, 6.59, 9.66], [8.02, 2.59, 9.54], [3.43, 4.22, 2.9], [2.22, 7.69, 1.02], [6.03, 3.66, 3.13], [1.07, 3.31, 3.05], [5.5, 0.15, 1.53], [7.28, 6.02, 7.3], [7.96, 8.18, 6.7], [1.02, 8.92, 2.96], [4.72, 3.36, 0.76], [6.26, 9.63, 6.01], [7.69, 1.86, 5.77], [7.48, 0.66, 7.84], [1.5, 0.7, 9.31], [9.23, 7.01, 3.06], [1.3, 7.38, 6.42], [0.41, 1.22, 1.78], [9.45, 6.85, 8.02], [9.27, 6.09, 5.57], [9.6, 2.18, 7.64], [3.75, 7.99, 7.15]], "P": [[5.46, 5.46, 0.6], [9.29, 0.8, 9.32], [1.15, 0.15, 5.32], [5.02, 5.31, 4.17], [6.54, 2.25, 1.35], [5.65, 8.22, 2.78], [5.7, 2.2, 4.8]]}}, "density": {"method": "The volume that VASP's r²SCAN gave after the learned potential's quench.", "known_error": "Against 31 measured amorphous metals it was 3% high on average, and its root-mean-square error in a change was 9%.", "g_per_cm3": 8.11}}